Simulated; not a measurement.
{"material": "amorphous Zr₀.₈Sc₀.₂O₁.₉ on GaN", "family": "amorphous insulators on GaN and silicon carbide", "design": {"channel": "GaN", "host": "Zr", "guest": "Sc", "share": 0.2, "nitrogen": 0}, "what": "one periodic stack of amorphous Zr₀.₈Sc₀.₂O₁.₉ and GaN(0001), with two interfaces", "formula": "Ga120Sc8Zr32H18N120O85", "method": "Quenched from the melt with the learned potential PET-MAD, and partly relaxed in r²SCAN with the channel's inner planes held. The barriers use this stack's line-up, HSE06 edges for the channel, and dielectric-dependent PBE0 edges for the vibrating glass. The channel is two mirrored halves, whose backs are capped with hydrogen and face each other across a gap.", "check_against_measurements": {"summary": "Barriers for holes were compared with 18 photoemission values from three groups, mostly of simple oxides on GaN. A change of insulator within one group's values was 0.63 eV off, against 1.03 eV for predicting no change, but among the metal oxides alone it was hardly better than predicting no change. Barriers for electrons failed the same check (1.6 eV off, no better than no change), and oxynitrides, the interface's own dipole and the other properties are unchecked.", "properties": {"barrier for holes": {"bar": "missed, with an error in a change of 0.63 eV, where 0.5 was allowed and predicting no change gives 1.03", "least_change_taken_as_resolved": "0.65 eV"}}, "failed": {"barrier for electrons": "an error in a change of 1.63 eV, against a bar of 0.50 and 1.60 for predicting no change"}}, "known_limit": "Against 12 measured cases on GaN and SiC, ten of this method's conduction edges were within about 0.8 eV, as often high as low. MgO's was about 3 eV too low, and that of an oxide of Al and Ti 1.5 eV too high. So a change in the barrier for electrons between insulators was no better than predicting none.", "caveats": ["By our own rule, a cell is partly crystallised if its cations' strongest Bragg peak is over half a perfect crystal's. Glassy ones have 0.15 to 0.4 of it, and some lie between.", "The hybrid's gaps of these glasses can miss those of real films by about 2 eV either way. Silica's is 9.9 eV against a measured 8.9 (Afanas'ev and Stesmans, 2000), and MgO's barriers on GaN are 2.3 eV for holes and 0.1 for electrons, against a measured 1.2 and 2.8 (Supardan and colleagues, 2019)."], "against_photoemission": "This very pair wasn't compared. In the check's ZrO₂ on GaN, the insulator's conduction edge over the channel's valence edge is 0.32 eV below one group's measured value, and the barrier for holes is 0.75 eV above one group's measured value. This design may miss by another amount.", "quench_ps": 13.8, "partly_crystallised": false, "strongest_bragg_peak_of_the_cations": 0.272, "barriers_ev": {"electrons": 1.366, "holes": 1.201}, "r2scan_gap_at_one_k_point_ev": 2.22, "largest_force_left_ev_angstrom": 0.116, "structure_from_learned_potential": {"lattice_angstrom": [[9.567, 5.524, 0.0], [-9.567, 5.524, 0.0], [0.0, 0.0, 47.12]], "sites_fractional": [["Ga", 0.002, 0.4974, 0.5955], ["Ga", 0.1588, 0.8236, 0.5961], ["Ga", 0.9988, 0.994, 0.5945], ["Ga", 0.161, 0.3257, 0.5953], ["Ga", 0.329, 0.661, 0.5957], ["Ga", 0.3325, 0.1624, 0.5946], ["Ga", 0.4964, 0.4958, 0.5941], ["Ga", 0.6666, 0.8313, 0.5941], ["Ga", 0.4973, 0.9934, 0.5966], ["Ga", 0.6673, 0.3304, 0.5956], ["Ga", 0.8277, 0.6616, 0.5955], ["Ga", 0.8309, 0.164, 0.5922], ["N", 0.1655, 0.6626, 0.5815], ["N", 0.3289, 0.9919, 0.5831], ["N", 0.1649, 0.1596, 0.5814], ["N", 0.3289, 0.4955, 0.5818], ["N", 0.4974, 0.8287, 0.5822], ["N", 0.501, 0.3301, 0.5815], ["N", 0.6631, 0.6631, 0.5815], ["N", 0.8334, 0.9971, 0.5809], ["N", 0.6607, 0.1611, 0.5815], ["N", 0.8336, 0.4975, 0.5826], ["N", 0.9949, 0.8264, 0.5814], ["N", 0.9987, 0.3309, 0.5808], ["Ga", 0.1667, 0.6663, 0.5404], ["Ga", 0.3326, 0.9984, 0.541], ["Ga", 0.1665, 0.1657, 0.5402], ["Ga", 0.3326, 0.4997, 0.5404], ["Ga", 0.4993, 0.8329, 0.5406], ["Ga", 0.5004, 0.3329, 0.5402], ["Ga", 0.6666, 0.6663, 0.5401], ["Ga", 0.8337, 0.9994, 0.5398], ["Ga", 0.6651, 0.1657, 0.5402], ["Ga", 0.8336, 0.4998, 0.5407], ["Ga", 0.9996, 0.8324, 0.5403], ["Ga", 0.0007, 0.3339, 0.5399], ["N", 0.0, 0.5, 0.5268], ["N", 0.1667, 0.8333, 0.5268], ["N", 0.0, 0.0, 0.5268], ["N", 0.1667, 0.3333, 0.5268], ["N", 0.3333, 0.6667, 0.5268], ["N", 0.3333, 0.1667, 0.5268], ["N", 0.5, 0.5, 0.5268], ["N", 0.6667, 0.8333, 0.5268], ["N", 0.5, 0.0, 0.5268], ["N", 0.6667, 0.3333, 0.5268], ["N", 0.8333, 0.6667, 0.5268], ["N", 0.8333, 0.1667, 0.5268], ["Ga", 0.0, 0.5, 0.4852], ["Ga", 0.1667, 0.8333, 0.4852], ["Ga", 0.0, 0.0, 0.4852], ["Ga", 0.1667, 0.3333, 0.4852], ["Ga", 0.3333, 0.6667, 0.4852], ["Ga", 0.3333, 0.1667, 0.4852], ["Ga", 0.5, 0.5, 0.4852], ["Ga", 0.6667, 0.8333, 0.4852], ["Ga", 0.5, 0.0, 0.4852], ["Ga", 0.6667, 0.3333, 0.4852], ["Ga", 0.8333, 0.6667, 0.4852], ["Ga", 0.8333, 0.1667, 0.4852], ["N", 0.1667, 0.6667, 0.4716], ["N", 0.3333, 1.0, 0.4716], ["N", 0.1667, 0.1667, 0.4716], ["N", 0.3333, 0.5, 0.4716], ["N", 0.5, 0.8333, 0.4716], ["N", 0.5, 0.3333, 0.4716], ["N", 0.6667, 0.6667, 0.4716], ["N", 0.8333, 1.0, 0.4716], ["N", 0.6667, 0.1667, 0.4716], ["N", 0.8333, 0.5, 0.4716], ["N", 0.0, 0.8333, 0.4716], ["N", 1.0, 0.3333, 0.4716], ["Ga", 0.1667, 0.6667, 0.4301], ["Ga", 0.3333, 1.0, 0.4301], ["Ga", 0.1667, 0.1667, 0.4301], ["Ga", 0.3333, 0.5, 0.4301], ["Ga", 0.5, 0.8333, 0.4301], ["Ga", 0.5, 0.3333, 0.4301], ["Ga", 0.6667, 0.6667, 0.4301], ["Ga", 0.8333, 1.0, 0.4301], ["Ga", 0.6667, 0.1667, 0.4301], ["Ga", 0.8333, 0.5, 0.4301], ["Ga", 0.0, 0.8333, 0.4301], ["Ga", 1.0, 0.3333, 0.4301], ["N", 0.0, 0.5, 0.4165], ["N", 0.1667, 0.8333, 0.4165], ["N", 0.0, 0.0, 0.4165], ["N", 0.1667, 0.3333, 0.4165], ["N", 0.3333, 0.6667, 0.4165], ["N", 0.3333, 0.1667, 0.4165], ["N", 0.5, 0.5, 0.4165], ["N", 0.6667, 0.8333, 0.4165], ["N", 0.5, 0.0, 0.4165], ["N", 0.6667, 0.3333, 0.4165], ["N", 0.8333, 0.6667, 0.4165], ["N", 0.8333, 0.1667, 0.4165], ["Ga", 0.0, 0.5, 0.375], ["Ga", 0.1667, 0.8333, 0.375], ["Ga", 0.0, 0.0, 0.375], ["Ga", 0.1667, 0.3333, 0.375], ["Ga", 0.3333, 0.6667, 0.375], ["Ga", 0.3333, 0.1667, 0.375], ["Ga", 0.5, 0.5, 0.375], ["Ga", 0.6667, 0.8333, 0.375], ["Ga", 0.5, 0.0, 0.375], ["Ga", 0.6667, 0.3333, 0.375], ["Ga", 0.8333, 0.6667, 0.375], ["Ga", 0.8333, 0.1667, 0.375], ["N", 0.1667, 0.6667, 0.3614], ["N", 0.3333, 1.0, 0.3614], ["N", 0.1667, 0.1667, 0.3614], ["N", 0.3333, 0.5, 0.3614], ["N", 0.5, 0.8333, 0.3614], ["N", 0.5, 0.3333, 0.3614], ["N", 0.6667, 0.6667, 0.3614], ["N", 0.8333, 1.0, 0.3614], ["N", 0.6667, 0.1667, 0.3614], ["N", 0.8333, 0.5, 0.3614], ["N", 0.0, 0.8333, 0.3614], ["N", 1.0, 0.3333, 0.3614], ["H", 0.3333, 1.0, 0.3397], ["H", 0.1667, 0.1667, 0.3397], ["H", 0.3333, 0.5, 0.3397], ["H", 0.5, 0.8333, 0.3397], ["H", 0.6667, 0.6667, 0.3397], ["H", 0.6667, 0.1667, 0.3397], ["H", 0.8333, 0.5, 0.3397], ["H", 0.0, 0.8333, 0.3397], ["H", 1.0, 0.3333, 0.3397], ["Ga", 0.9999, 0.5022, 0.0007], ["Ga", 0.1654, 0.8365, 0.0003], ["Ga", 0.0001, 0.0039, 0.0023], ["Ga", 0.168, 0.3368, 0.0], ["Ga", 0.3356, 0.6741, 0.9997], ["Ga", 0.3352, 0.1715, 0.0013], ["Ga", 0.5, 0.5054, 0.9994], ["Ga", 0.6677, 0.8388, 0.9981], ["Ga", 0.5002, 0.0057, 0.001], ["Ga", 0.668, 0.3391, 0.9992], ["Ga", 0.8342, 0.6708, 0.9995], ["Ga", 0.8346, 0.1707, 0.9995], ["N", 0.1678, 0.6694, 0.0137], ["N", 0.3327, 0.003, 0.014], ["N", 0.1684, 0.1708, 0.0142], ["N", 0.3328, 0.5056, 0.0135], ["N", 0.5029, 0.8391, 0.013], ["N", 0.5021, 0.3393, 0.0134], ["N", 0.6677, 0.6727, 0.0128], ["N", 0.8315, 0.0027, 0.0136], ["N", 0.6675, 0.1725, 0.0133], ["N", 0.833, 0.5039, 0.0132], ["N", 0.9985, 0.8354, 0.0142], ["N", 0.0019, 0.3365, 0.014], ["Ga", 0.1672, 0.6669, 0.055], ["Ga", 0.3331, 0.0, 0.0553], ["Ga", 0.1672, 0.1676, 0.0554], ["Ga", 0.3332, 0.5007, 0.0548], ["Ga", 0.5007, 0.8338, 0.0548], ["Ga", 0.5008, 0.3345, 0.0549], ["Ga", 0.6669, 0.6679, 0.0544], ["Ga", 0.8323, 0.0001, 0.0549], ["Ga", 0.6673, 0.1679, 0.0548], ["Ga", 0.8331, 0.5004, 0.0549], ["Ga", 0.9997, 0.833, 0.0553], ["Ga", 0.0004, 0.3335, 0.055], ["N", 0.0, 0.5, 0.0687], ["N", 0.1667, 0.8333, 0.0687], ["N", 0.0, 0.0, 0.0687], ["N", 0.1667, 0.3333, 0.0687], ["N", 0.3333, 0.6667, 0.0687], ["N", 0.3333, 0.1667, 0.0687], ["N", 0.5, 0.5, 0.0687], ["N", 0.6667, 0.8333, 0.0687], ["N", 0.5, 0.0, 0.0687], ["N", 0.6667, 0.3333, 0.0687], ["N", 0.8333, 0.6667, 0.0687], ["N", 0.8333, 0.1667, 0.0687], ["Ga", 0.0, 0.5, 0.1102], ["Ga", 0.1667, 0.8333, 0.1102], ["Ga", 0.0, 0.0, 0.1102], ["Ga", 0.1667, 0.3333, 0.1102], ["Ga", 0.3333, 0.6667, 0.1102], ["Ga", 0.3333, 0.1667, 0.1102], ["Ga", 0.5, 0.5, 0.1102], ["Ga", 0.6667, 0.8333, 0.1102], ["Ga", 0.5, 0.0, 0.1102], ["Ga", 0.6667, 0.3333, 0.1102], ["Ga", 0.8333, 0.6667, 0.1102], ["Ga", 0.8333, 0.1667, 0.1102], ["N", 0.1667, 0.6667, 0.1238], ["N", 0.3333, 1.0, 0.1238], ["N", 0.1667, 0.1667, 0.1238], ["N", 0.3333, 0.5, 0.1238], ["N", 0.5, 0.8333, 0.1238], ["N", 0.5, 0.3333, 0.1238], ["N", 0.6667, 0.6667, 0.1238], ["N", 0.8333, 1.0, 0.1238], ["N", 0.6667, 0.1667, 0.1238], ["N", 0.8333, 0.5, 0.1238], ["N", 0.0, 0.8333, 0.1238], ["N", 1.0, 0.3333, 0.1238], ["Ga", 0.1667, 0.6667, 0.1654], ["Ga", 0.3333, 1.0, 0.1654], ["Ga", 0.1667, 0.1667, 0.1654], ["Ga", 0.3333, 0.5, 0.1654], ["Ga", 0.5, 0.8333, 0.1654], ["Ga", 0.5, 0.3333, 0.1654], ["Ga", 0.6667, 0.6667, 0.1654], ["Ga", 0.8333, 1.0, 0.1654], ["Ga", 0.6667, 0.1667, 0.1654], ["Ga", 0.8333, 0.5, 0.1654], ["Ga", 0.0, 0.8333, 0.1654], ["Ga", 1.0, 0.3333, 0.1654], ["N", 0.0, 0.5, 0.1789], ["N", 0.1667, 0.8333, 0.1789], ["N", 0.0, 0.0, 0.1789], ["N", 0.1667, 0.3333, 0.1789], ["N", 0.3333, 0.6667, 0.1789], ["N", 0.3333, 0.1667, 0.1789], ["N", 0.5, 0.5, 0.1789], ["N", 0.6667, 0.8333, 0.1789], ["N", 0.5, 0.0, 0.1789], ["N", 0.6667, 0.3333, 0.1789], ["N", 0.8333, 0.6667, 0.1789], ["N", 0.8333, 0.1667, 0.1789], ["Ga", 0.0, 0.5, 0.2205], ["Ga", 0.1667, 0.8333, 0.2205], ["Ga", 0.0, 0.0, 0.2205], ["Ga", 0.1667, 0.3333, 0.2205], ["Ga", 0.3333, 0.6667, 0.2205], ["Ga", 0.3333, 0.1667, 0.2205], ["Ga", 0.5, 0.5, 0.2205], ["Ga", 0.6667, 0.8333, 0.2205], ["Ga", 0.5, 0.0, 0.2205], ["Ga", 0.6667, 0.3333, 0.2205], ["Ga", 0.8333, 0.6667, 0.2205], ["Ga", 0.8333, 0.1667, 0.2205], ["N", 0.1667, 0.6667, 0.2341], ["N", 0.3333, 1.0, 0.2341], ["N", 0.1667, 0.1667, 0.2341], ["N", 0.3333, 0.5, 0.2341], ["N", 0.5, 0.8333, 0.2341], ["N", 0.5, 0.3333, 0.2341], ["N", 0.6667, 0.6667, 0.2341], ["N", 0.8333, 1.0, 0.2341], ["N", 0.6667, 0.1667, 0.2341], ["N", 0.8333, 0.5, 0.2341], ["N", 0.0, 0.8333, 0.2341], ["N", 1.0, 0.3333, 0.2341], ["H", 0.3333, 1.0, 0.2557], ["H", 0.1667, 0.1667, 0.2557], ["H", 0.3333, 0.5, 0.2557], ["H", 0.5, 0.8333, 0.2557], ["H", 0.6667, 0.6667, 0.2557], ["H", 0.6667, 0.1667, 0.2557], ["H", 0.8333, 0.5, 0.2557], ["H", 0.0, 0.8333, 0.2557], ["H", 1.0, 0.3333, 0.2557], ["O", 0.641, 0.4157, 0.7959], ["O", 0.0391, 0.2121, 0.9143], ["O", 0.3568, 0.0645, 0.6899], ["O", 0.2552, 0.2883, 0.6968], ["Zr", 0.305, 0.939, 0.8802], ["O", 0.7214, 0.3228, 0.8401], ["Zr", 0.8399, 0.4371, 0.8023], ["Zr", 0.3633, 0.5192, 0.7143], ["O", 0.1084, 0.8629, 0.8671], ["O", 0.1747, 0.3298, 0.9604], ["O", 0.823, 0.3326, 0.9084], ["O", 0.8328, 0.1641, 0.6313], ["O", 0.9317, 0.9794, 0.8414], ["O", 0.3039, 0.0724, 0.7438], ["Zr", 0.842, 0.0156, 0.6562], ["O", 0.35, 0.7947, 0.6856], ["Zr", 0.8514, 0.3253, 0.6592], ["Zr", 0.2813, 0.9978, 0.7839], ["O", 0.154, 0.6564, 0.7259], ["O", 0.6571, 0.3461, 0.959], ["O", 0.3575, 0.1779, 0.6338], ["O", 0.2654, 0.8322, 0.7628], ["O", 0.5808, 0.3385, 0.9051], ["Zr", 0.3454, 0.5183, 0.9353], ["Zr", 0.8423, 0.8473, 0.9366], ["O", 0.048, 0.4898, 0.7832], ["O", 0.7391, 0.9535, 0.7397], ["Zr", 0.1657, 0.1485, 0.9369], ["Sc", 0.067, 0.281, 0.7101], ["Zr", 0.3868, 0.2754, 0.8815], ["O", 0.0263, 0.1843, 0.8012], ["O", 0.1491, 0.8168, 0.9623], ["O", 0.1883, 0.4221, 0.7435], ["Zr", 0.498, 0.8031, 0.6603], ["O", 0.326, 0.1864, 0.8035], ["O", 0.6767, 0.8605, 0.9573], ["Zr", 0.634, 0.5458, 0.666], ["O", 0.5646, 0.6093, 0.787], ["O", 0.672, 0.8494, 0.6336], ["Sc", 0.3164, 0.3204, 0.6535], ["Zr", 0.577, 0.5805, 0.8284], ["O", 0.8241, 0.6741, 0.9597], ["O", 0.7373, 0.7278, 0.7477], ["O", 0.8163, 0.6368, 0.6898], ["O", 0.4825, 0.5202, 0.9615], ["O", 0.5177, 0.7023, 0.8466], ["O", 0.0214, 0.823, 0.7346], ["O", 0.2133, 0.4925, 0.6859], ["Sc", 0.6423, 0.7412, 0.8839], ["O", 0.412, 0.7404, 0.7905], ["O", 0.1624, 0.5116, 0.9214], ["O", 0.8825, 0.1884, 0.8642], ["O", 0.5125, 0.3465, 0.6786], ["Zr", 0.7686, 0.5125, 0.9272], ["O", 0.3506, 0.7005, 0.9594], ["Sc", 0.3767, 0.2254, 0.715], ["O", 0.6413, 0.0321, 0.847], ["Zr", 0.969, 0.7959, 0.6597], ["Zr", 0.7025, 0.0898, 0.7162], ["O", 0.4856, 0.4294, 0.7325], ["O", 0.9727, 0.9604, 0.6339], ["O", 0.4571, 0.036, 0.8043], ["Zr", 0.707, 0.2044, 0.8749], ["O", 0.5209, 0.6329, 0.6818], ["O", 0.1816, 0.1783, 0.8641], ["O", 0.0022, 0.0059, 0.963], ["Zr", 0.2946, 0.8902, 0.72], ["O", 0.3143, 0.1042, 0.9102], ["O", 0.1609, 0.2982, 0.633], ["O", 0.1006, 0.7708, 0.6865], ["O", 0.8848, 0.2557, 0.7348], ["O", 0.3383, 0.1714, 0.9616], ["O", 0.0315, 0.1224, 0.737], ["O", 0.9169, 0.9247, 0.6867], ["O", 0.7702, 0.9241, 0.9004], ["O", 0.4827, 0.698, 0.9108], ["O", 0.6831, 0.3209, 0.6353], ["O", 0.3338, 0.8328, 0.8505], ["O", 0.321, 0.3495, 0.9128], ["Zr", 0.9717, 0.3329, 0.9345], ["O", 0.827, 0.245, 0.7957], ["Zr", 0.5005, 0.1543, 0.659], ["O", 0.5558, 0.0579, 0.9068], ["O", 0.674, 0.2123, 0.685], ["Zr", 0.9601, 0.6255, 0.7204], ["Sc", 0.8232, 0.0905, 0.823], ["O", 0.5021, 0.0165, 0.9611], ["Zr", 0.5006, 0.177, 0.9366], ["O", 0.9927, 0.4996, 0.9613], ["Sc", 0.5126, 0.233, 0.8227], ["Zr", 0.5968, 0.7953, 0.7663], ["Zr", 0.5058, 0.8714, 0.9332], ["Zr", 0.1565, 0.6273, 0.6675], ["O", 0.7995, 0.6523, 0.6353], ["O", 0.4403, 0.135, 0.8607], ["O", 0.4976, 0.9889, 0.637], ["O", 0.9335, 0.6238, 0.8191], ["Zr", 0.966, 0.7982, 0.8382], ["O", 0.0121, 0.4844, 0.6348], ["O", 0.507, 0.996, 0.7282], ["O", 0.9123, 0.194, 0.6815], ["O", 0.7524, 0.6889, 0.8497], ["O", 0.1086, 0.7789, 0.6337], ["O", 0.96, 0.6242, 0.9131], ["Zr", 0.4867, 0.8718, 0.8249], ["Sc", 0.2385, 0.635, 0.764], ["Zr", 0.001, 0.2955, 0.7705], ["O", 0.4776, 0.3925, 0.8459], ["O", 0.6691, 0.9532, 0.6826], ["Zr", 0.9692, 0.0764, 0.8817], ["O", 0.4906, 0.485, 0.6332], ["O", 0.7272, 0.6614, 0.9104], ["Zr", 0.1328, 0.6764, 0.9353], ["O", 0.3119, 0.8255, 0.9133], ["O", 0.9572, 0.4867, 0.6871], ["O", 0.6816, 0.9191, 0.8002], ["O", 0.0209, 0.9709, 0.912], ["O", 0.8495, 0.1921, 0.9615], ["Sc", 0.139, 0.1233, 0.8226], ["O", 0.8245, 0.5123, 0.7537], ["Zr", 0.6491, 0.5258, 0.7592], ["O", 0.3261, 0.6734, 0.6354], ["O", 0.4275, 0.6841, 0.7383], ["O", 0.0978, 0.9297, 0.8064], ["Zr", 0.9107, 0.9199, 0.7296]]}, "structure_after_r2scan": {"lattice_angstrom": [[9.567, 5.524, 0.0], [-9.567, 5.524, 0.0], [0.0, 0.0, 47.12]], "sites_fractional": [["Ga", 0.003, 0.4978, 0.5956], ["Ga", 0.16, 0.8241, 0.5962], ["Ga", 0.9998, 0.9945, 0.5945], ["Ga", 0.1622, 0.3263, 0.5956], ["Ga", 0.33, 0.6616, 0.5959], ["Ga", 0.3335, 0.1629, 0.5949], ["Ga", 0.4973, 0.4961, 0.5942], ["Ga", 0.6673, 0.8316, 0.5943], ["Ga", 0.4981, 0.994, 0.5969], ["Ga", 0.6681, 0.331, 0.5957], ["Ga", 0.8287, 0.6619, 0.5954], ["Ga", 0.8318, 0.1648, 0.5924], ["N", 0.1666, 0.6632, 0.5816], ["N", 0.33, 0.9926, 0.5831], ["N", 0.1662, 0.1605, 0.5815], ["N", 0.3299, 0.496, 0.582], ["N", 0.4983, 0.8294, 0.5823], ["N", 0.5018, 0.3306, 0.5816], ["N", 0.6643, 0.6638, 0.5816], ["N", 0.8342, 0.9977, 0.5811], ["N", 0.6617, 0.1617, 0.5817], ["N", 0.8344, 0.4979, 0.5826], ["N", 0.9958, 0.8267, 0.5815], ["N", 0.9998, 0.3314, 0.581], ["Ga", 0.1668, 0.6664, 0.5405], ["Ga", 0.3328, 0.9987, 0.5411], ["Ga", 0.1667, 0.1661, 0.5403], ["Ga", 0.3326, 0.4997, 0.5406], ["Ga", 0.4994, 0.833, 0.5407], ["Ga", 0.5005, 0.333, 0.5403], ["Ga", 0.6666, 0.6664, 0.5402], ["Ga", 0.8338, 0.9996, 0.5399], ["Ga", 0.6651, 0.1659, 0.5403], ["Ga", 0.8337, 0.4998, 0.5407], ["Ga", 0.9996, 0.8324, 0.5403], ["Ga", 0.0009, 0.3339, 0.54], ["N", 0.0, 0.5, 0.5268], ["N", 0.1667, 0.8333, 0.5268], ["N", 0.0, 0.0, 0.5268], ["N", 0.1667, 0.3333, 0.5268], ["N", 0.3333, 0.6667, 0.5268], ["N", 0.3333, 0.1667, 0.5268], ["N", 0.5, 0.5, 0.5268], ["N", 0.6667, 0.8333, 0.5268], ["N", 0.5, 0.0, 0.5268], ["N", 0.6667, 0.3333, 0.5268], ["N", 0.8333, 0.6667, 0.5268], ["N", 0.8333, 0.1667, 0.5268], ["Ga", 0.0, 0.5, 0.4852], ["Ga", 0.1667, 0.8333, 0.4852], ["Ga", 0.0, 0.0, 0.4852], ["Ga", 0.1667, 0.3333, 0.4852], ["Ga", 0.3333, 0.6667, 0.4852], ["Ga", 0.3333, 0.1667, 0.4852], ["Ga", 0.5, 0.5, 0.4852], ["Ga", 0.6667, 0.8333, 0.4852], ["Ga", 0.5, 0.0, 0.4852], ["Ga", 0.6667, 0.3333, 0.4852], ["Ga", 0.8333, 0.6667, 0.4852], ["Ga", 0.8333, 0.1667, 0.4852], ["N", 0.1667, 0.6667, 0.4716], ["N", 0.3333, 1.0, 0.4716], ["N", 0.1667, 0.1667, 0.4716], ["N", 0.3333, 0.5, 0.4716], ["N", 0.5, 0.8333, 0.4716], ["N", 0.5, 0.3333, 0.4716], ["N", 0.6667, 0.6667, 0.4716], ["N", 0.8333, 1.0, 0.4716], ["N", 0.6667, 0.1667, 0.4716], ["N", 0.8333, 0.5, 0.4716], ["N", 0.0, 0.8333, 0.4716], ["N", 1.0, 0.3333, 0.4716], ["Ga", 0.1667, 0.6667, 0.4301], ["Ga", 0.3333, 1.0, 0.4301], ["Ga", 0.1667, 0.1667, 0.4301], ["Ga", 0.3333, 0.5, 0.4301], ["Ga", 0.5, 0.8333, 0.4301], ["Ga", 0.5, 0.3333, 0.4301], ["Ga", 0.6667, 0.6667, 0.4301], ["Ga", 0.8333, 1.0, 0.4301], ["Ga", 0.6667, 0.1667, 0.4301], ["Ga", 0.8333, 0.5, 0.4301], ["Ga", 0.0, 0.8333, 0.4301], ["Ga", 1.0, 0.3333, 0.4301], ["N", 0.0, 0.5, 0.4165], ["N", 0.1667, 0.8333, 0.4165], ["N", 0.0, 0.0, 0.4165], ["N", 0.1667, 0.3333, 0.4165], ["N", 0.3333, 0.6667, 0.4165], ["N", 0.3333, 0.1667, 0.4165], ["N", 0.5, 0.5, 0.4165], ["N", 0.6667, 0.8333, 0.4165], ["N", 0.5, 0.0, 0.4165], ["N", 0.6667, 0.3333, 0.4165], ["N", 0.8333, 0.6667, 0.4165], ["N", 0.8333, 0.1667, 0.4165], ["Ga", 0.0, 0.5, 0.375], ["Ga", 0.1667, 0.8333, 0.375], ["Ga", 0.0, 0.0, 0.375], ["Ga", 0.1667, 0.3333, 0.375], ["Ga", 0.3333, 0.6667, 0.375], ["Ga", 0.3333, 0.1667, 0.375], ["Ga", 0.5, 0.5, 0.375], ["Ga", 0.6667, 0.8333, 0.375], ["Ga", 0.5, 0.0, 0.375], ["Ga", 0.6667, 0.3333, 0.375], ["Ga", 0.8333, 0.6667, 0.375], ["Ga", 0.8333, 0.1667, 0.375], ["N", 0.1667, 0.6667, 0.3614], ["N", 0.3333, 1.0, 0.3614], ["N", 0.1667, 0.1667, 0.3614], ["N", 0.3333, 0.5, 0.3614], ["N", 0.5, 0.8333, 0.3614], ["N", 0.5, 0.3333, 0.3614], ["N", 0.6667, 0.6667, 0.3614], ["N", 0.8333, 1.0, 0.3614], ["N", 0.6667, 0.1667, 0.3614], ["N", 0.8333, 0.5, 0.3614], ["N", 0.0, 0.8333, 0.3614], ["N", 1.0, 0.3333, 0.3614], ["H", 0.3333, 1.0, 0.3397], ["H", 0.1667, 0.1667, 0.3397], ["H", 0.3333, 0.5, 0.3397], ["H", 0.5, 0.8333, 0.3397], ["H", 0.6667, 0.6667, 0.3397], ["H", 0.6667, 0.1667, 0.3397], ["H", 0.8333, 0.5, 0.3397], ["H", 0.0, 0.8333, 0.3397], ["H", 1.0, 0.3333, 0.3397], ["Ga", 0.0028, 0.5022, 0.0013], ["Ga", 0.1656, 0.8351, 0.0002], ["Ga", 0.0019, 0.0048, 0.0023], ["Ga", 0.1692, 0.3368, 0.9998], ["Ga", 0.3363, 0.674, 0.9998], ["Ga", 0.3366, 0.1713, 0.0014], ["Ga", 0.5011, 0.5056, 0.9988], ["Ga", 0.6686, 0.8395, 0.9983], ["Ga", 0.5015, 0.0059, 0.0012], ["Ga", 0.6694, 0.3396, 0.9997], ["Ga", 0.8349, 0.673, 0.0], ["Ga", 0.8366, 0.171, 0.9999], ["N", 0.1697, 0.67, 0.0141], ["N", 0.3333, 0.0023, 0.0139], ["N", 0.1702, 0.1714, 0.0142], ["N", 0.3345, 0.5058, 0.0132], ["N", 0.5037, 0.8393, 0.0132], ["N", 0.5031, 0.3398, 0.0135], ["N", 0.6674, 0.6727, 0.013], ["N", 0.833, 0.0027, 0.0138], ["N", 0.6693, 0.173, 0.0134], ["N", 0.8353, 0.5055, 0.0131], ["N", 0.0004, 0.8366, 0.0143], ["N", 0.0036, 0.3361, 0.0143], ["Ga", 0.1675, 0.667, 0.0551], ["Ga", 0.3329, 0.9999, 0.0552], ["Ga", 0.1673, 0.1678, 0.0554], ["Ga", 0.3333, 0.5007, 0.0546], ["Ga", 0.5008, 0.8338, 0.0548], ["Ga", 0.5008, 0.3348, 0.0549], ["Ga", 0.6665, 0.6677, 0.0545], ["Ga", 0.8325, 1.0, 0.055], ["Ga", 0.6674, 0.1679, 0.0549], ["Ga", 0.8334, 0.5008, 0.0548], ["Ga", 0.9999, 0.8332, 0.0553], ["Ga", 0.0008, 0.3335, 0.0552], ["N", 0.0, 0.5, 0.0687], ["N", 0.1667, 0.8333, 0.0687], ["N", 0.0, 0.0, 0.0687], ["N", 0.1667, 0.3333, 0.0687], ["N", 0.3333, 0.6667, 0.0687], ["N", 0.3333, 0.1667, 0.0687], ["N", 0.5, 0.5, 0.0687], ["N", 0.6667, 0.8333, 0.0687], ["N", 0.5, 0.0, 0.0687], ["N", 0.6667, 0.3333, 0.0687], ["N", 0.8333, 0.6667, 0.0687], ["N", 0.8333, 0.1667, 0.0687], ["Ga", 0.0, 0.5, 0.1102], ["Ga", 0.1667, 0.8333, 0.1102], ["Ga", 0.0, 0.0, 0.1102], ["Ga", 0.1667, 0.3333, 0.1102], ["Ga", 0.3333, 0.6667, 0.1102], ["Ga", 0.3333, 0.1667, 0.1102], ["Ga", 0.5, 0.5, 0.1102], ["Ga", 0.6667, 0.8333, 0.1102], ["Ga", 0.5, 0.0, 0.1102], ["Ga", 0.6667, 0.3333, 0.1102], ["Ga", 0.8333, 0.6667, 0.1102], ["Ga", 0.8333, 0.1667, 0.1102], ["N", 0.1667, 0.6667, 0.1238], ["N", 0.3333, 1.0, 0.1238], ["N", 0.1667, 0.1667, 0.1238], ["N", 0.3333, 0.5, 0.1238], ["N", 0.5, 0.8333, 0.1238], ["N", 0.5, 0.3333, 0.1238], ["N", 0.6667, 0.6667, 0.1238], ["N", 0.8333, 1.0, 0.1238], ["N", 0.6667, 0.1667, 0.1238], ["N", 0.8333, 0.5, 0.1238], ["N", 0.0, 0.8333, 0.1238], ["N", 1.0, 0.3333, 0.1238], ["Ga", 0.1667, 0.6667, 0.1654], ["Ga", 0.3333, 1.0, 0.1654], ["Ga", 0.1667, 0.1667, 0.1654], ["Ga", 0.3333, 0.5, 0.1654], ["Ga", 0.5, 0.8333, 0.1654], ["Ga", 0.5, 0.3333, 0.1654], ["Ga", 0.6667, 0.6667, 0.1654], ["Ga", 0.8333, 1.0, 0.1654], ["Ga", 0.6667, 0.1667, 0.1654], ["Ga", 0.8333, 0.5, 0.1654], ["Ga", 0.0, 0.8333, 0.1654], ["Ga", 1.0, 0.3333, 0.1654], ["N", 0.0, 0.5, 0.1789], ["N", 0.1667, 0.8333, 0.1789], ["N", 0.0, 0.0, 0.1789], ["N", 0.1667, 0.3333, 0.1789], ["N", 0.3333, 0.6667, 0.1789], ["N", 0.3333, 0.1667, 0.1789], ["N", 0.5, 0.5, 0.1789], ["N", 0.6667, 0.8333, 0.1789], ["N", 0.5, 0.0, 0.1789], ["N", 0.6667, 0.3333, 0.1789], ["N", 0.8333, 0.6667, 0.1789], ["N", 0.8333, 0.1667, 0.1789], ["Ga", 0.0, 0.5, 0.2205], ["Ga", 0.1667, 0.8333, 0.2205], ["Ga", 0.0, 0.0, 0.2205], ["Ga", 0.1667, 0.3333, 0.2205], ["Ga", 0.3333, 0.6667, 0.2205], ["Ga", 0.3333, 0.1667, 0.2205], ["Ga", 0.5, 0.5, 0.2205], ["Ga", 0.6667, 0.8333, 0.2205], ["Ga", 0.5, 0.0, 0.2205], ["Ga", 0.6667, 0.3333, 0.2205], ["Ga", 0.8333, 0.6667, 0.2205], ["Ga", 0.8333, 0.1667, 0.2205], ["N", 0.1667, 0.6667, 0.2341], ["N", 0.3333, 1.0, 0.2341], ["N", 0.1667, 0.1667, 0.2341], ["N", 0.3333, 0.5, 0.2341], ["N", 0.5, 0.8333, 0.2341], ["N", 0.5, 0.3333, 0.2341], ["N", 0.6667, 0.6667, 0.2341], ["N", 0.8333, 1.0, 0.2341], ["N", 0.6667, 0.1667, 0.2341], ["N", 0.8333, 0.5, 0.2341], ["N", 0.0, 0.8333, 0.2341], ["N", 1.0, 0.3333, 0.2341], ["H", 0.3333, 1.0, 0.2557], ["H", 0.1667, 0.1667, 0.2557], ["H", 0.3333, 0.5, 0.2557], ["H", 0.5, 0.8333, 0.2557], ["H", 0.6667, 0.6667, 0.2557], ["H", 0.6667, 0.1667, 0.2557], ["H", 0.8333, 0.5, 0.2557], ["H", 0.0, 0.8333, 0.2557], ["H", 1.0, 0.3333, 0.2557], ["O", 0.6534, 0.4289, 0.7974], ["O", 0.0464, 0.213, 0.914], ["O", 0.3606, 0.0669, 0.6902], ["O", 0.2575, 0.2908, 0.6967], ["Zr", 0.3205, 0.9414, 0.8813], ["O", 0.7307, 0.3165, 0.8391], ["Zr", 0.8534, 0.4406, 0.8013], ["Zr", 0.3682, 0.5206, 0.7144], ["O", 0.1204, 0.8616, 0.8687], ["O", 0.1805, 0.3305, 0.9604], ["O", 0.821, 0.2996, 0.9072], ["O", 0.8346, 0.1664, 0.6315], ["O", 0.9449, 0.9791, 0.841], ["O", 0.3138, 0.0769, 0.7442], ["Zr", 0.844, 0.0169, 0.6559], ["O", 0.3525, 0.7947, 0.6856], ["Zr", 0.8525, 0.3276, 0.6591], ["Zr", 0.2953, 0.0015, 0.7843], ["O", 0.157, 0.6598, 0.7265], ["O", 0.6584, 0.3462, 0.9599], ["O", 0.3576, 0.1785, 0.6341], ["O", 0.2764, 0.8362, 0.7628], ["O", 0.5806, 0.345, 0.9072], ["Zr", 0.3481, 0.5185, 0.9349], ["Zr", 0.8435, 0.8588, 0.9366], ["O", 0.0557, 0.4887, 0.7831], ["O", 0.7447, 0.9554, 0.7389], ["Zr", 0.1707, 0.1491, 0.9365], ["Sc", 0.0712, 0.2902, 0.7089], ["Zr", 0.3938, 0.2771, 0.8816], ["O", 0.0351, 0.1817, 0.8004], ["O", 0.1439, 0.8071, 0.9625], ["O", 0.1946, 0.4254, 0.7432], ["Zr", 0.5008, 0.8004, 0.6608], ["O", 0.3384, 0.1894, 0.8038], ["O", 0.6765, 0.863, 0.9579], ["Zr", 0.6383, 0.5463, 0.6657], ["O", 0.5735, 0.6139, 0.787], ["O", 0.6737, 0.8497, 0.6337], ["Sc", 0.3188, 0.3232, 0.6536], ["Zr", 0.5953, 0.5798, 0.8281], ["O", 0.8211, 0.6835, 0.9606], ["O", 0.7458, 0.7318, 0.7481], ["O", 0.8188, 0.6383, 0.6897], ["O", 0.49, 0.5173, 0.9605], ["O", 0.5279, 0.6993, 0.8451], ["O", 0.0259, 0.826, 0.7347], ["O", 0.2162, 0.4949, 0.6862], ["Sc", 0.6478, 0.7522, 0.8826], ["O", 0.4166, 0.7389, 0.7904], ["O", 0.1648, 0.5103, 0.9209], ["O", 0.8958, 0.1883, 0.8615], ["O", 0.5146, 0.3483, 0.6787], ["Zr", 0.7493, 0.5212, 0.9295], ["O", 0.3534, 0.6967, 0.9598], ["Sc", 0.3793, 0.228, 0.7152], ["O", 0.6527, 0.0169, 0.8483], ["Zr", 0.9728, 0.7988, 0.6594], ["Zr", 0.7091, 0.0931, 0.7158], ["O", 0.4887, 0.4309, 0.733], ["O", 0.9759, 0.9633, 0.6338], ["O", 0.4682, 0.0368, 0.8056], ["Zr", 0.713, 0.1937, 0.8734], ["O", 0.524, 0.633, 0.6817], ["O", 0.1914, 0.1811, 0.8636], ["O", 0.0059, 0.0097, 0.9632], ["Zr", 0.3023, 0.8945, 0.7202], ["O", 0.3193, 0.1054, 0.9103], ["O", 0.163, 0.3015, 0.6334], ["O", 0.1013, 0.77, 0.6863], ["O", 0.8885, 0.2593, 0.7345], ["O", 0.3419, 0.1702, 0.9619], ["O", 0.0354, 0.1288, 0.7368], ["O", 0.9211, 0.9275, 0.6865], ["O", 0.778, 0.9334, 0.9001], ["O", 0.4867, 0.701, 0.9105], ["O", 0.6846, 0.3246, 0.6355], ["O", 0.3491, 0.8326, 0.8522], ["O", 0.3253, 0.351, 0.9125], ["Zr", 0.9737, 0.3279, 0.9344], ["O", 0.8371, 0.2448, 0.795], ["Zr", 0.5014, 0.1542, 0.6589], ["O", 0.5459, 0.0484, 0.9064], ["O", 0.6757, 0.2137, 0.6849], ["Zr", 0.9652, 0.6289, 0.7205], ["Sc", 0.8344, 0.0888, 0.8218], ["O", 0.5033, 0.0169, 0.9616], ["Zr", 0.5034, 0.1765, 0.9369], ["O", 0.0069, 0.4951, 0.9625], ["Sc", 0.5245, 0.2363, 0.8232], ["Zr", 0.6022, 0.7967, 0.7657], ["Zr", 0.5012, 0.8677, 0.9335], ["Zr", 0.159, 0.6296, 0.6671], ["O", 0.8039, 0.655, 0.6352], ["O", 0.4567, 0.1407, 0.8616], ["O", 0.4996, 0.9919, 0.637], ["O", 0.9457, 0.6212, 0.8205], ["Zr", 0.9805, 0.798, 0.8392], ["O", 0.0129, 0.4864, 0.6347], ["O", 0.5139, 0.9994, 0.7283], ["O", 0.9113, 0.1939, 0.6817], ["O", 0.7664, 0.6949, 0.8504], ["O", 0.1137, 0.7823, 0.6339], ["O", 0.9394, 0.6, 0.9157], ["Zr", 0.4945, 0.866, 0.825], ["Sc", 0.2443, 0.6358, 0.7638], ["Zr", 0.0082, 0.2927, 0.7697], ["O", 0.4907, 0.3958, 0.8468], ["O", 0.6711, 0.9534, 0.6823], ["Zr", 0.9799, 0.0807, 0.8807], ["O", 0.4929, 0.4868, 0.6332], ["O", 0.7266, 0.6737, 0.9108], ["Zr", 0.1244, 0.6669, 0.9349], ["O", 0.3073, 0.8197, 0.9145], ["O", 0.9621, 0.4864, 0.6874], ["O", 0.6886, 0.9198, 0.7993], ["O", 0.0262, 0.9738, 0.9121], ["O", 0.8549, 0.1881, 0.962], ["Sc", 0.1496, 0.124, 0.8222], ["O", 0.8318, 0.5163, 0.7544], ["Zr", 0.6551, 0.5293, 0.7595], ["O", 0.3287, 0.6748, 0.6355], ["O", 0.4319, 0.6862, 0.738], ["O", 0.1153, 0.9299, 0.8078], ["Zr", 0.9171, 0.9249, 0.7295]]}, "definitions": "The barrier for holes is the channel's valence edge less the insulator's, and that for electrons is the insulator's conduction edge less the channel's. By our own rule, the glass's valence edge passes over one filled level for every 20 anions, which in oxides usually puts it 0.2 to 0.7 eV under the highest, and with nitrogen can put it further. Its conduction edge passes over up to as many empty levels that are spread over fewer than ten atoms.", "run_times": ["r²SCAN and HSE06 on the channel's crystal (4 atoms): 11 s on 16 vCPUs (Intel Xeon).", "melt, quench and vibrations of the glass with PET-MAD, 6 runs (87 atoms): 1,671 to 1,768 s each on 4 vCPUs (AMD EPYC).", "r²SCAN relaxation of the glass in the DFT code, 6 runs (87 atoms): 64 to 250 s each on 16 vCPUs (AMD EPYC, Intel Xeon).", "levels of the glass in the DFT code, once with HSE06 and twice with dielectric-dependent PBE0, 6 runs (87 atoms): 143 to 413 s each on 16 vCPUs (AMD EPYC).", "melt and quench of the insulator on the channel with PET-MAD, 10 runs (293 atoms): 1,085 to 1,841 s each on 16 vCPUs (AMD EPYC, Intel Xeon).", "r²SCAN relaxation of the stack in the DFT code, 10 runs (383 atoms): 348 to 1,406 s each on 16 vCPUs (AMD EPYC, Intel Xeon)."]}